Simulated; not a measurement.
{"formula": "TiVB3", "space_group": "Cmcm", "property": "optical response and colour of a metal", "method": {"name": "r²SCAN", "program": "dft", "known_error": "In our tests on 21 metals, its reflectance near 633 nm missed the measured one by 4 percentage points in the median, but by 19 to 28 in copper, TiN and AuAl₂, and in an earlier test by 38 in VN."}, "notes": ["The spectrum is that of independent particles, without local fields or spin–orbit coupling. The free electrons' damping isn't calculated, but taken as 0.1 eV. The transitions between bands are smeared by 0.1 eV, and their lifetimes, which would smooth peaks and dips, are left out.", "A reflectance is a flat surface's at normal incidence, and the colour is that of its mirror reflection in daylight. They and ε are means over polarisations. The film is free-standing and has that mean ε, and the sunlight is AM1.5G. The sphere is far smaller than the wavelength, and a value for a range is a mean over photon energy.", "The lowest plasmon is taken as the first energy at which ε₁ rises through zero with an ε₂ under 2, or under 5 if that zero is sharp. The strongest peak of energy loss can lie far higher. Over 8 eV ε₁ often grazes zero, so the plasmon can be many eV wide, and another zero could have counted. Its energy hasn't been tested against measurement."], "values": {"unscreened_plasma_energy_of_free_electrons_eV": 3.27, "least_unscreened_plasma_energy_over_polarisations_eV": 3.13, "polarisation_of_plasmon_and_onset": "none, as they are those of the mean ε", "lowest_plasmon_eV": 23.3, "interband_onset_eV": null, "reflectance_percent": {"450 nm": 50, "550 nm": 53, "633 nm": 54, "650 nm": 54}, "permittivity_at_633_nm": {"ε1": 2.4, "ε2": 22}, "interband_ε2": {"0.5 eV": 70, "0.75 eV": 52, "1 eV": 39, "1.25 eV": 32, "1.5 eV": 28, "2 eV": 22, "3 eV": 17, "5 eV": 9.7}, "colour_CIELAB": {"L*": 78, "a*": 1, "b*": 3, "C*": 3}, "sunlight_absorbed_by_an_opaque_piece_percent": 43, "daylight_through_a_10_nm_film_percent": 22, "width_of_hyperbolic_range_eV": 0.0, "absorption_of_a_small_sphere_in_water_um2_per_um3": {"400 to 700 nm": 13, "700 to 1350 nm": 4.6}, "mean_interband_ε2_from_800_to_2500_nm": 42}, "structure": {"cell": {"a": 3.13, "b": 18.498, "c": 3.001}, "sites": [["Ti", "4c", 0, 0.0714, 0.25], ["V", "4c", 0, 0.7941, 0.25], ["B", "4c", 0, 0.3812, 0.25], ["B", "4c", 0, 0.4761, 0.25], ["B", "4c", 0, 0.6696, 0.25]], "relaxed_in": "r²SCAN", "starting_structure": "a calculated one from the Alexandria database"}, "ground_state": {"method": "r²SCAN", "program": "dft", "energy_above_hull_meV_per_atom": 21, "magnetic_order": "none"}, "notes_on_the_results": {"notes": ["The free electrons' plasma energy is 3.27 eV (3.2 along a, 3.1 along b and 3.5 along c). The mean ε₁ first rises through zero at 1.00 eV, but with an ε₂ of 40 that is too damped to count as a plasmon. The lowest zero that is sharp, or has little loss, is the plasmon at 23.30 eV.", "The mean ε₂ of the transitions between bands is already over 1 at 0.3 eV, the lowest energy that is looked at, so no onset is given. A clear window, in which it stays under 1 just above the plasmon, is looked for only where the plasmon lies under 5 eV.", "At 633 nm, depending on the polarisation, it reflects 52% along a, 55% along b and 55% along c, a contrast of 3 points.", "The absorption of a small sphere of it in water has no strong, clear peak between 0.5 and 5 eV, but rises to 51 μm² per μm³ by 5 eV. The sphere's plasmon needs ε₁ near −3.5 and a small ε₂.", "From 2.57 eV to 3.61 eV, ε₁ is negative for one polarisation and positive for another, and that is the widest of several such stretches. But to count as hyperbolic it has to be larger in size than ε₂ in both, and no such range is 0.05 eV wide. Within that stretch it comes nearest at 3.16 eV, where ε is 3.4 + 19i along a, −0.97 + 14i along b and −0.16 + 16i along c."]}, "run_times": {"this_property": ["r²SCAN single point with independent-particle optics (10 atoms, 672 k-points, 336-point k-mesh for the optics, 88 bands, k·p interpolation between the k-points): 83 s on 4 vCPUs (AMD EPYC)."]}}